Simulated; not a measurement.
{"formula": "YNbRh2Sb2", "space_group": "Pmn2_1", "property": "spin–orbit splittings at the band edges", "method": {"name": "r²SCAN with spin–orbit coupling", "program": "dft", "known_error": "In our tests on 11 semiconductors with no atom heavier than tellurium, r²SCAN's split-off energies were typically 5% under the measured ones (in Carrier and Wei, arXiv:cond-mat/0403409), while its gaps are usually too narrow, and its spin splittings have had only one test against measurement (Sakano et al., arXiv:1205.3005)."}, "notes": ["The bands, and so the gap, were made self-consistent with spin–orbit coupling, with no atom moved.", "Coordinates of k are in the reciprocal axes of the conventional cell."], "caution": "Some of these results are doubtful; see the notes after them.", "values": {"r²SCAN_gap_without_the_coupling_eV": 0.76, "r²SCAN_gap_with_the_coupling_eV": 0.72, "valence_top_at": "Γ", "conduction_bottom_at": "near k = (0.46, 0, 0)", "valence_spin_splitting_meV": 0, "valence_spin_splitting_coefficient_α_eV_Å": 0.14, "conduction_spin_splitting_meV": 51, "conduction_spin_splitting_coefficient_α_eV_Å": 0.63}, "structure": {"cell": {"a": 4.476, "b": 8.972, "c": 6.337}, "sites": [["Y", "2a", 0, 0.1236, 0], ["Nb", "2a", 0, 0.6208, 0.0142], ["Rh", "2a", 0, 0.3905, 0.2737], ["Rh", "2a", 0, 0.849, 0.2341], ["Sb", "2a", 0, 0.13, 0.4957], ["Sb", "2a", 0, 0.624, 0.523]], "relaxed_in": "r²SCAN", "starting_structure": "a calculated one from the Open Quantum Materials Database"}, "ground_state": {"method": "r²SCAN", "program": "dft", "energy_above_hull_meV_per_atom": 0, "magnetic_order": "none"}, "notes_on_the_results": {"notes": ["Without the coupling, the valence edge at Γ has three levels within 216 meV. With it, the second pair of levels there lies 183 meV lower than the first, and the third 280 meV lower. The closest fit to one threefold level has a split-off energy of 126 meV. That doesn't count as a value, since without the coupling another level lies only 153 meV beyond them, and may be among those pairs.", "Without the coupling, the conduction edge isn't a threefold level that lies clear of the other bands, so it gets no split-off energy.", "Spins at the valence edge: the band's two branches lie within 1 meV of each other. Near Γ they part by 2αk, with a linear coefficient α of 0.14 eV Å along [1 0 0] and next to nothing across it. The spins keep mostly to one axis, along [0 1 0]. Their component along it makes up 93% of their squared length, with each direction of k weighted by its splitting squared. Rashba's pattern makes up 24% of the spins' squared length, with the same weights.", "Spins at the conduction edge: the band's two branches lie 51 meV apart. The edge lies 0.059 Å⁻¹ from the zone-boundary point k = (0.5, 0, 0), where time reversal makes them meet, and 18 meV lower than the band there. Near that point they part by 2αk, with a linear coefficient α of 0.63 eV Å along [1 0 0] and next to nothing across it. The spins keep mostly to one axis, along [0 1 0]. Their component along it makes up 100% of their squared length, with each direction of k weighted by its splitting squared. Rashba's pattern makes up 50% of the spins' squared length, with the same weights.", "The remaining notes are on the crystal's structure and ground state.", "Without spin–orbit coupling, a narrow gap in r²SCAN of a compound of Sb, Te, Hg or Tl can be too wide as well as too narrow."]}, "run_times": {"this_property": ["r²SCAN+SOC single point with band energies (12 atoms, 60 k-points, with a search for the band edges over many further k-points): 76 s on 16 vCPUs (AMD EPYC)."]}}